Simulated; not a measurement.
{"title": "Selective deposition: binding and first reactions of SiH₄ [silane] on bare Ru(0001)", "notation": "A star marks what is bound to the surface.", "series": [{"series": "Selective deposition: SiH₄ [silane] on each surface", "what_changes": "the surface"}, {"series": "Selective deposition: each precursor on bare Ru(0001)", "what_changes": "the precursor"}], "method": {"slab": "The slab was cut from the bulk crystal, with 4 atomic layers. The lowest 2 are held at the bulk's places. For this record DFT relaxed all but the 32 held atoms of the slab's 64 (Ru₆₄), in a periodic cell of 10.79 by 10.79 Å at 120° (1.01 nm²) that is 22.5 Å high.", "dft": "Plane-wave PAW DFT, with a cutoff of 510 eV (around which the plane waves fade out), a 3×3 mesh of k-points shifted from Γ by 0.5 and 0.5 of a step, Gaussian smearing of 0.2 eV and a dipole correction. Each gas is one molecule in a box, at the same cutoff. Structures were converged on r²SCAN+rVV10's own forces, to 0.03 eV/Å unless a doubt says otherwise, by our optimiser, in which a learned potential only chooses the next point. Each energy is then a single point with a search for lower electronic states, magnetic ones included. The values in optB88-vdW, rev-vdW-DF2 and RPBE are such single points on r²SCAN+rVV10's structures, and not those methods' own minima or saddles. RPBE has no dispersion term, so can put a state that dispersion binds, as it does a large adsorbed molecule, far too high.", "search_for_poses": "Poses of the whole molecule were proposed by the learned potential PET-MAD-S 1.6.0 and another learned potential, from 208 starts and by brief heating. DFT relaxed 5 of the lowest. The bound state is the lowest that stayed whole, of those and of the reactions' own starts, and a lower one may exist.", "search_for_reactions": "The sorts of reaction were chosen by rule, from the molecule's groups and the face's sites. Each was searched with the potential PET-MAD (PET-MAD-S 1.6, learned from r²SCAN without spin), with D3(BJ) added, from many docked starts at a few sites of each kind and from the lowest poses, by climbing from half-made bonds and by driving them. DFT followed the likeliest paths of the likeliest sorts, going by their tops and by how firmly their products are held. A product is its own path's, and a lower one may lie at another site. No barrier was searched for between the gas, the bound state and a path's own start. A lower path, or another reaction altogether, may exist.", "states": "All of these are r²SCAN+rVV10's, unless a key names another method. An atom's number is its place in the cell, and a bonded neighbour is any atom within about 1.3 times the sum of the covalent radii, which at a saddle can be a mere contact. Energies count from the surface before the step, with any arriving gas far away. The dipole is the whole cell's, and is positive where its positive end is on top. Positions are those of the molecule and the atoms that hold it, with the vacuum along +z."}, "known_errors": ["This method's transition states missed our check against measurements: r²SCAN+rVV10 put 18 of 19, mostly of small molecules on silicon and metals, lower against the gas than experiments do, and was off by 0.38 eV on average (76% of their mean size, or 3.7 decades in a rate at 250 °C), and rev-vdW-DF2 by 0.30 eV (59%). A second check judged r²SCAN+rVV10's mean errors by pass marks that we fixed beforehand. Its measurements are mostly of small molecules, and its desorptions mostly of weakly bound ones, near 200 K. The 55 free-energy barriers to desorption from metals were 22% off, mostly too high, which passes, but is no better than guessing one value for all (rev-vdW-DF2 was 30% off, mostly too low, and misses). Without Au and Ag r²SCAN+rVV10's error is 32%, which would miss. The 31 on bare oxides and graphite were 18% off, which passes (rev-vdW-DF2 was 29% off, and misses). The 20 prefactors of desorption were 1.5 decades off, mostly too high, which only just passes, but is no better than guessing one value for all. The 16 free-energy barriers to a first reaction on metals were 26% off, mostly too low, which misses (rev-vdW-DF2 was 26% off, mostly too low, and misses). The 14 free-energy barriers to a layer's decomposition on metals were 51% off, mostly too high, which misses, and is no better than guessing one value for all (rev-vdW-DF2 was 50% off, and misses). The worst was four times too high, in a perfect layer that left its fragments no free site, and 3 more layers gave no value. The 10 chances that a precursor reacts at a collision were 4.2 decades off, too high in 8, which misses, and is no better than guessing one value for all (rev-vdW-DF2 was 4.0 decades off, too high in 8, and misses). About half of those references are our estimates from the dose that saturates a face, whereas the calculation is for its best site. The 12 chances that H₂ or CH₄ reacts at a collision with a metal were 1.6 decades off, too high in 12, which passes (rev-vdW-DF2 was 1.0 decades off, too high in 10, and passes). The 43 full layers' densities were 27% off, which misses. On metals the outcome was right for 42 of 43 molecules that react on heating, and 18 of 27 that leave whole, which misses. Another 5 of its slowest cases hadn't ended. No rate was checked for a precursor of Mo, Ru or Hf, on a native oxide, or for any precursor on a layer.", "In r²SCAN+rVV10, 39 bound states moved by 0.02 eV on average (1% of the binding), and by 0.2 eV at most. The tops of 34 fastest reactions moved by 0.11 eV (11% of the barrier): four were lower by 0.1 to 0.5 eV, and three were higher, the worst by 0.8 and 1.2 eV. Once a slower reaction's top fell by 0.5 eV, which made it the fastest. Both searches share their potentials and their rules for sites, so they can miss the same path.", "Outside the rates, energies are electronic ones, extrapolated to no smearing, with no zero-point, thermal or entropy terms and no spin–orbit coupling. They hold for this slab and coverage, and the slab's size wasn't varied for this case.", "The face is one ideal slab, without steps, defects or impurities other than any that its description names, and it carries one such molecule in each cell.", "These are calculated steps on ideal slabs, and no forecast of whether or where a film grows, even where the methods agree. A rule that we built on such steps called 22 of 50 published cases of selective deposition rightly (44%), where always saying “no selectivity” gets 25."], "doubts": ["Some of these results are doubtful; see the notes after them."], "binding": {"relaxed_poses_above_the_lowest_in_r²SCAN+rVV10_eV": "0.00 (it reacted), 0.18 (it reacted), 0.18 (it reacted), 0.37 (it reacted), 0.37 (it reacted). These are the relaxations' own energies, before any search for a lower magnetic state."}, "reactions": [{"sort": "scission of its Si–H bond", "equation": "SiH₄ → SiH₃* + H*", "reacting_bonds": {"where_the_path's_search_began": "with the molecule's Si brought to a Ru atom bonded to nine Ru, and its H to a Ru atom bonded to nine Ru", "bonds_to_break": ["Si65–H67"], "pairs_that_the_search_drew_together": ["Si65–Ru51", "H67–Ru56"]}, "outcome": "No barrier was found along this path. DFT followed it downhill to the reacted state. It starts 0.18 eV below the reactants apart, with the gas's nearest atom 3.1 Å from one of the surface's.", "doubts": ["Some of these results are doubtful; see the notes after them."], "values": [{"quantity": "reaction energy with all the products on the surface, from the reactants apart", "eV": {"r²SCAN+rVV10": -3.45, "optB88-vdW": -2.69, "rev-vdW-DF2": -2.98, "RPBE": -2.18}, "agreement": "The slab's 3 methods with dispersion agree on the sign, and span 0.76 eV, or 22% of r²SCAN+rVV10's value. RPBE, without dispersion, has the same sign as r²SCAN+rVV10."}], "states": [{"state": "the path's start", "is": "no minimum, but the point from which DFT's free relaxation began, as the potential's search placed it", "energy_eV": -0.18, "lengths_Å": {"Si65–H67": 1.49, "Si65–Ru51": 4.4, "H67–Ru56": 3.37}}, {"state": "the path's end", "is": "a minimum", "energy_eV": -3.45, "lengths_Å": {"Si65–H67": 2.8, "Si65–Ru51": 2.33, "H67–Ru56": 1.88}, "bonded_neighbours_Å": {"Ru51": "H67 1.82, Si65 2.33, 9 Ru at 2.64 to 2.78", "Ru56": "H67 1.88, 9 Ru at 2.57 to 2.72", "Si65": "H66 1.48, H68 1.79, H69 1.80, Ru51 2.33, Ru62 2.36, Ru63 2.40", "H67": "Ru51 1.82, Ru56 1.88, Ru52 1.99"}, "bader_charges_e": {"Ru51": -0.17, "Ru56": 0.02, "Si65": 1.7, "H67": -0.27, "sum over the atoms from the gas": -0.02}, "work_function_eV": 4.84, "dipole_e_Å": 0.18, "other_bonds_since_the_reactants": "Ru51–H67, Ru52–H67, Ru62–Si65, Ru62–H69, Ru63–Si65 and Ru63–H68 formed, and Si65–H68 and Si65–H69 parted"}], "positions_Å": {"the path's end": "Ru51 -1.33 5.45 12.38; Ru52 -2.71 7.84 12.33; Ru56 0.01 7.81 12.31; Ru62 -2.71 3.06 12.37; Ru63 -4.11 5.46 12.38; Si65 -2.67 4.65 14.11; H66 -2.63 4.69 15.59; H67 -1.27 6.97 13.39; H68 -4.28 5.43 14.07; H69 -2.90 2.86 14.04"}, "notes_on_the_results": {"doubts": ["By the path's end, Ru62–Si65, Ru62–H69, Ru63–Si65 and Ru63–H68 formed, and Si65–H68 and Si65–H69 parted too. The energies include that.", "The program warned of the electronic state or energy of the path's start (density in vacuum)."]}}], "rates": {"about": "Rates are by transition-state theory, from each named method's energies on r²SCAN+rVV10's structures, with a value for each temperature. The spread is the range of the methods' logarithms. rev-vdW-DF2 and optB88-vdW are close kin, so their agreement shows little. Gases are ideal, with their translation, rigid rotation, symmetry number and spin. Calculated vibrations are r²SCAN+rVV10's harmonic ones, of the whole molecule and of the surface's light atoms that it engages. A small imaginary one counts as real, and any under 50 cm⁻¹ is raised to that. Every site is taken to cover 0.2 nm², to match the calculated one, to ignore its neighbours and to trap each molecule that strikes it while it's empty. Desorption follows from that by detailed balance. “At once” marks a constant over kT/h, about 10¹³ s⁻¹, where this theory fails and no spread is given. A reaction's rate is how fast an unreacted site is converted for good, if that were its only reaction. A product can fall back until its by-product leaves, or until a further step uses it up, which is assumed to take a second. Only the time that a site spends unreacted is counted, so a rate can exceed that step's. An H atom that splits off an arriving molecule on a metal is assumed not to return. The rate includes the wait for a molecule, so it can't exceed the collisions, and methods that all reach that limit may still differ on the barrier. Tunnelling, other conformers and a weakly bound molecule's free gliding are left out, so the spread isn't the whole error. These are single steps on an ideal face, and not rates of growth.", "celsius": [150, 250, 350, 450], "gas_pressure_Pa": 10, "log10_collisions_with_a_site_per_second": [4.7, 4.6, 4.6, 4.5], "reactions": [{"equation": "SiH₄ → SiH₃* + H*", "note": "No barrier was found on the path to its product, so its rate is an upper limit.", "vibrations": "calculated", "log10_chance_that_a_colliding_molecule_reacts_before_it_leaves": {"r²SCAN+rVV10": [0.0, 0.0, 0.0, 0.0], "rev-vdW-DF2": [0.0, 0.0, 0.0, 0.0], "optB88-vdW": [0.0, 0.0, 0.0, 0.0], "spread": [0.0, 0.0, 0.0, 0.0]}, "log10_rate_per_site_per_second": {"r²SCAN+rVV10": [4.7, 4.6, 4.6, 4.5], "rev-vdW-DF2": [4.7, 4.6, 4.6, 4.5], "optB88-vdW": [4.7, 4.6, 4.6, 4.5], "spread": [0.0, 0.0, 0.0, 0.0]}}]}, "notes_on_the_results": {"doubts": ["No bound state of the whole molecule was found, as the poses that DFT relaxed reacted.", "The search for poses also met a reacted state (SiH₄ → SiH* + H* + H* + H*) at about -3.6 eV in r²SCAN+rVV10, below the bound molecule and every product on the surface that is given. No path to it is given, so the molecule may be held more firmly than these values and rates suggest."]}, "run_times": ["placing of the adsorbate's starts, by geometry alone: 2 s on 4 vCPUs (Intel Xeon).", "relaxations with a learned potential, and not DFT (69 atoms): 18 s on one shared H100.", "search for poses with the learned potential PET-MAD-S 1.6.0 and D3 (69 atoms): 593 s on 16 vCPUs (Intel Xeon).", "r²SCAN+rVV10 relaxation, with the learned potential PET-MAD choosing the steps, 6 runs (64 to 69 atoms): 74 to 685 s each on 16 vCPUs (AMD EPYC, Intel Xeon).", "r²SCAN+rVV10 single point, with a search for lower electronic states, 3 runs (64 to 69 atoms): 376 to 534 s each on 16 vCPUs (AMD EPYC).", "r²SCAN+rVV10 relaxation of a molecule in the DFT code, with the learned potential PET-MAD choosing the steps (5 atoms): 15 s on 8 vCPUs (AMD EPYC).", "r²SCAN+rVV10 single point of a molecule in the DFT code, with a search for lower electronic states (5 atoms): 26 s on 8 vCPUs (AMD EPYC).", "search for the step's paths with the learned potential PET-MAD and D3(BJ) (69 atoms): 665 s on 16 vCPUs (Intel Xeon).", "r²SCAN+rVV10 search for saddles and their ends in the DFT code, with the learned potential PET-MAD choosing the steps (69 atoms): 545 s on 32 vCPUs (AMD EPYC).", "anneals by molecular dynamics, and relaxations with a learned potential, and not DFT (69 atoms): 51 s on one shared H100.", "rev-vdW-DF2 single point of a molecule in the DFT code, with a search for lower electronic states (5 atoms): 15 s on 8 vCPUs (AMD EPYC).", "optB88-vdW single point of a molecule in the DFT code, with a search for lower electronic states (5 atoms): 15 s on 8 vCPUs (AMD EPYC).", "RPBE single point of a molecule in the DFT code, with a search for lower electronic states (5 atoms): 9 s on 8 vCPUs (AMD EPYC).", "rev-vdW-DF2 single point, with a search for lower electronic states, 2 runs (64 to 69 atoms): 174 to 229 s each on 16 vCPUs (AMD EPYC).", "optB88-vdW single point, with a search for lower electronic states, 2 runs (64 to 69 atoms): 180 to 248 s each on 16 vCPUs (AMD EPYC).", "RPBE single point, with a search for lower electronic states, 2 runs (64 to 69 atoms): 187 to 232 s each on 16 vCPUs (AMD EPYC).", "r²SCAN+rVV10 force constants by finite differences in the DFT code (69 atoms): 3,351 s on 16 vCPUs (Intel Xeon).", "r²SCAN+rVV10 force constants by finite differences in the DFT code (5 atoms): 64 s on 8 vCPUs (AMD EPYC)."]}